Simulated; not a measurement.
{"formula": "VAu7", "space_group": "Fm-3m", "property": "relaxed structure and formation energy", "method": {"name": "r²SCAN", "program": "dft", "known_error": "On magnetic metals in our tests, it missed measured formation enthalpies by 0.08 eV per atom and volumes by 2% on average. Its competing phases and elements may have used any of our builds. Put on one zero, their energies agreed within 0.13 meV per atom in nine of ten, but about one magnetic run in fifty ended in another state."}, "notes": ["A learned potential took the relaxation's first steps, and DFT finished it. No distortion of lower symmetry was looked for, except any that an order of spins or orbitals brings, so the crystal may be unstable against one.", "The values with spin–orbit coupling rest on a further run, with no atom moved and the spins started along c. All the others leave it out.", "The hull is built from a list of measured and predicted phases of these elements, in the same method. Most of those were relaxed by a learned potential and then loosely by DFT, which in a few left the potential's cell as it was.", "In our tests the cohesive energies of 22 transition metals missed by 0.4 eV per atom on average, and a compound carries its elements' errors in proportion.", "The states at the Fermi level are averaged over about 0.1 eV.", "A label such as Au1 counts that element's sites, in the structure's order.", "The formation energy is relative to bcc V and fcc Au.", "Our list of phases has no other structure of this formula, so none was compared.", "r²SCAN can give a metal moments that are too large, or that the real one lacks, and can choose the wrong order."], "values": {"formation_energy_eV_per_atom": 0.016, "energy_above_hull_meV_per_atom": 83, "cohesive_energy_eV_per_atom": 3.56, "band_gap_eV": 0.0, "states_at_fermi_level_per_eV_per_atom": 0.43, "unenhanced_sommerfeld_coefficient_mJ_per_K2_per_mol_of_atoms": 1.02, "density_g_per_cm3": 17.1, "volume_Å3_per_atom": 17.36, "magnetic_order": "ferromagnetic", "kind_of_order_is_decided_in_this_method": true, "net_moment_μB_per_formula_unit": 3.41, "formation_energy_with_spin_orbit_eV_per_atom": 0.006, "band_gap_with_spin_orbit_eV": 0.0, "states_at_fermi_level_with_spin_orbit_per_eV_per_atom": 0.46, "dimensions_of_bonding": 3, "is_polar": false, "nearest_neighbours_Å": {"Au–Au": 2.91, "V–Au": 2.91}, "neighbours": {"V": "12 Au at 2.91 Å [cuboctahedron]", "Au1": "12 Au at 2.91 Å [cuboctahedron]", "Au2": "2 V at 2.91 Å and 10 Au at 2.91 Å [cuboctahedron]"}, "lowest_mixture_of_other_formulas": [{"formula": "VAu3", "space_group": "P4/mmm", "share_of_atoms": 0.5, "formation_energy_eV_per_atom": -0.134, "structure_is_from": "Alexandria"}, {"formula": "Au", "share_of_atoms": 0.5}], "energy_above_that_mixture_meV_per_atom": 83}, "structure": {"cell": {"a": 8.22}, "sites": [["V", "4a", 0, 0, 0], ["Au", "4b", 0.5, 0.5, 0.5], ["Au", "24d", 0, 0.25, 0.25]], "relaxed_in": "r²SCAN", "before_relaxation": {"source": "a calculated one from the Alexandria database", "space_group": "Fm-3m", "cell": {"a": 8.29}, "sites": [["V", "4a", 0, 0, 0], ["Au", "4b", 0.5, 0.5, 0.5], ["Au", "24d", 0, 0.25, 0.25]]}}, "run_times": {"relaxation_and_ground_state": ["The learned potential PET-OMat, first guess at the structure, which DFT may not use (8 atoms): 8 s on 4 vCPUs (Intel Xeon).", "r²SCAN single point, 9 runs: from 5 s (8 atoms, 6×6×6 k-mesh, spin-polarised, light settings) to 2.8 min (32 atoms, 128 k-points, spin-polarised, light settings) on 4 vCPUs, summing to 7.2 min.", "r²SCAN relaxation, 2 runs (spin-polarised, 4 steps): 13 s (8 atoms, 7×7×7 k-mesh) and 1.9 min (16 atoms, 392 k-points) on 4 vCPUs (AMD EPYC 9R45).", "r²SCAN single point (16 atoms, 392 k-points, spin-polarised): 3.8 min on 16 vCPUs (AMD EPYC).", "r²SCAN relaxation (16 atoms, 392 k-points, spin-polarised, 5 steps): 10 min on 16 vCPUs (AMD EPYC 9R45).", "r²SCAN single point with band energies (8 atoms, 9×9×9 k-mesh, bands at 72 k-points, spin-polarised): 39 s on 4 vCPUs (Intel Xeon 6975P-C).", "r²SCAN single point with density of states (8 atoms, 5×5×5 k-mesh, 10×10×10 k-mesh for the density of states, spin-polarised): 15 s on 4 vCPUs (Intel Xeon 6975P-C).", "r²SCAN+SOC single point with density of states (8 atoms, 5×5×5 k-mesh, 10×10×10 k-mesh for the density of states): 52 s on 4 vCPUs (AMD EPYC 9R45).", "Together these used 4.5 vCPU-hours."]}}